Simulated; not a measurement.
{"formula": "RhCuZnIn", "space_group": "F-43m", "property": "plasma frequency and Fermi velocity", "method": {"name": "r²SCAN", "program": "The DFT code and BoltzTraP2 26.3.1", "known_error": "In our tests on 28 metals, its plasma frequencies missed the measured ones by 13% in the median and were mostly too high, most of all in the magnets Fe and FeSn, at 1.7 and 2.6 times the measured."}, "notes": ["BoltzTraP2 interpolated the bands from 120 irreducible k-points. The sums over the Fermi surface are at 300 K, without spin–orbit coupling. The plasma frequency is Drude's, unscreened. All electrons are taken to have one mean free path λ, which isn't calculated. Correlations that make electrons heavier are left out."], "structure": {"cell": {"a": 6.184}, "sites": [["Rh", "4a", 0, 0, 0], ["Cu", "4b", 0.5, 0.5, 0.5], ["Zn", "4c", 0.25, 0.25, 0.25], ["In", "4d", 0.75, 0.75, 0.75]], "relaxed_in": "r²SCAN", "starting_structure": "a calculated one from the Alexandria database"}, "values": {"plasma_frequency_eV": 7.56, "rms_fermi_velocity_1e5_m_per_s": 9.13, "resistivity_times_mean_free_path_1e-16_ohm_m2": 8.08}, "ground_state": {"method": "r²SCAN", "program": "dft", "energy_above_hull_meV_per_atom": 110, "magnetic_order": "none"}, "notes_on_the_results": {"notes": ["On their own k-mesh, these sums have 0.39 states per eV and atom at the Fermi level."]}, "run_times": {"this_property": ["r²SCAN single point with band energies, 3 runs (4 atoms, 9×9×9 k-mesh): from 9 s (bands at 56 k-points) to 16 s (bands at 320 k-points) on 4 vCPUs, summing to 36 s.", "BoltzTraP2, band interpolation and Boltzmann transport, 2 runs (4 atoms, 3 bands): 9 s (56 irreducible k-points) and 9 s (120 irreducible k-points) on 4 vCPUs (Intel Xeon).", "Together these used 3.6 vCPU-minutes."]}}